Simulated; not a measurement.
{"material": "C2/m TaTe₂(20-1) on P-6m2 MoP(0001)", "family": "joints between two conductors", "design": {"substrate": "MoP", "film": "TaTe2", "fit": 1}, "method": "One abrupt interface between two stoichiometric slabs in vacuum, at 0 K, with the film strained to the substrate. Indices are on the axes of each space group's standard setting. Each crystal was relaxed beforehand in r²SCAN+rVV10 in VASP. The learned potential PET-MAD ranked its faces and endings, and with D3 chose the arrangement, and but for magnetic metals and some other magnets set the film's thinning and inner displacements and each slab's far face, which DFT holds as they are. r²SCAN+rVV10 in our DFT code (PAW, 480 eV, dipole correction) relaxed up to 6 Å on each side of the interface, and the same atoms of each slab alone, for up to three pairs of endings. The values are those of the pair with the highest work of separation less the cost of its two cuts, which is the potential's less what the bare slabs gain in DFT.", "check_against_measurements": {"summary": "The works were compared with published values for 30 pairs. The 6 pairs of solid elements, whose values rest on estimated surface energies, were 0.27 J/m² off (root mean square), but the 24 of a metal on a carbide, nitride or boride, mostly measured as liquid drops and then raised by 28% (the median by which the solid metals' calculated surface energies exceed their liquids' measured surface tensions), were 1.3 J/m² too high on average, and their differences hardly beat predicting none (1.15 against 1.26 J/m²). The work functions of 41 faces, nearly all of elements, were 0.31 eV off, and 0.11 eV too low on average. Works between other compounds, and the distance, are unchecked. About a fifth of the library was added after this comparison: most of its magnets, ordered alloys and semimetals, every crystal of over 24 atoms, and those with Pr, Nd or a noble gas.", "properties": {"work of separation": {"bar": "missed, with an error in a change of 1.18 J/m², against a bar of 0.45 and 1.44 for predicting no change", "least_change_taken_as_resolved": "1.45 J/m²"}, "contact potential": {"bar": "missed, with an error in a change of 0.41 eV, against a bar of 0.30 and 0.82 for predicting no change", "least_change_taken_as_resolved": "0.45 eV"}}}, "warnings": ["Nothing tests how far the two crystals would react in time, or whether this interface could be grown. Other faces, endings or oxygen contents can give very different values."], "substrate": {"formula": "MoP", "space_group": "P-6m2", "lattice_lengths_A": [3.229, 3.229, 3.18], "face": "(0001)", "cells_in_the_ending": 1, "outer_planes_before_relaxing": "Mo, P at 1.6 Å", "on_the_relaxed_bare_face": "each element's outermost atom lies at a depth of 0.0 Å for Mo and 1.4 Å for P", "bare_work_function_eV": 4.23}, "film": {"formula": "TaTe2", "space_group": "C2/m", "lattice_lengths_A": [14.91, 3.671, 9.456], "face": "(20-1)", "cells_in_the_ending": 1, "outer_planes_before_relaxing": "Te₂, Te at 0.6 Å, Ta₃ at 2.0 Å", "on_the_relaxed_bare_face": "each element's outermost atom lies at a depth of 0.0 Å for Te and 1.9 Å for Ta", "note": "The lattice lengths are the unstrained crystal's, and the bare levels the strained film's.", "bare_work_function_eV": 4.95}, "fit": "3 cells of TaTe₂(20-1) on 12 of MoP(0001), with [132] along [1-100], in 108.4 Å² and 150 atoms; the film is strained by +1.6% and +0.1% in the plane and −0.8% along its normal", "values": {"work_of_separation_J_per_m2": 2.12, "shortest_distance_across_A": 2.68, "contact_potential_eV": 0.72}, "standard_errors": {}, "definitions": {"work_of_separation_J_per_m2": "The energy to part the interface into two relaxed slabs, with the film still strained.", "shortest_distance_across_A": "The shortest distance between an atom of the substrate and one of the film.", "contact_potential_eV": "The film's work function less the substrate's, on the bare faces that join."}, "search": ["the learned potential PET-MAD, with D3's dispersion, relaxed 32 placings of 2 pairs of endings, and has a work of separation of 2.39 J/m² for this one", "MoP ends, before relaxing and in one cell of its face, in Mo, P at 1.6 Å", "TaTe₂ ends, before relaxing and in one cell of its face, in Te₂, Te at 0.6 Å, Ta₃ at 2.0 Å"], "other_endings": [], "bonding": "shortest distance across 2.68 Å (Te–Mo, the film's atom first); contacts within 1.17 times their covalent radii and 0.7 Å of both atoms' shortest: Te–Mo 19.4 per nm² at 2.68–2.87 Å", "structure": {"cell_A": [[0.0, 11.186, 0.0], [-9.688, -5.593, 0.0], [0.0, 0.0, 38.4]], "symbols": "P Mo P Mo P Mo P Mo P Mo P Mo P Mo P Mo P Mo P Mo P Mo P Mo P Mo P Mo P Mo P Mo P Mo P Mo P Mo P Mo P Mo P Mo P Mo P Mo P Mo P Mo P Mo P Mo P Mo P Mo P Mo P Mo P Mo P Mo P Mo P Mo P Mo P Mo P Mo P Mo P Mo P Mo P Mo P Mo P Mo P Mo P Mo P Mo Te Te Te Ta Ta Ta Te Te Te Te Te Te Ta Ta Ta Te Te Te Te Te Te Ta Ta Ta Te Te Te Te Te Te Ta Ta Ta Te Te Te Te Te Te Ta Ta Ta Te Te Te Te Te Te Ta Ta Ta Te Te Te", "substrate_atoms": 96, "positions_from_the_learned_potential_A": [[-8.07, -0.93, 7.2], [-8.07, -2.8, 8.79], [-8.07, -0.93, 10.38], [-8.07, -2.8, 11.97], [-8.08, -0.93, 13.57], [-8.06, -2.79, 15.15], [-8.09, -0.92, 16.8], [-8.04, -2.87, 18.24], [-4.84, -0.93, 7.2], [-4.84, 8.39, 8.79], [-4.84, -0.93, 10.38], [-4.84, -2.8, 11.97], [-4.85, -0.93, 13.57], [-4.84, 8.38, 15.13], [-4.86, -0.95, 16.8], [-4.84, -2.79, 18.25], [-6.46, 1.86, 7.2], [-6.46, -0.0, 8.79], [-6.46, 1.86, 10.38], [-6.46, 0.0, 11.97], [-6.45, 1.86, 13.57], [-6.46, 0.0, 15.15], [-6.47, 1.88, 16.8], [-6.42, 0.05, 18.27], [-8.07, 4.66, 7.2], [-8.07, 2.79, 8.79], [-8.07, 4.66, 10.38], [-8.07, 2.8, 11.97], [-8.07, 4.66, 13.57], [-8.07, 2.79, 15.13], [-8.08, 4.63, 16.79], [-8.06, 2.8, 18.25], [-3.23, 1.86, 7.2], [-3.23, -0.0, 8.79], [-3.23, 1.86, 10.38], [-3.23, 0.0, 11.97], [-3.23, 1.86, 13.57], [-3.23, -0.01, 15.15], [-3.21, 1.86, 16.78], [-3.28, -0.0, 18.25], [-4.84, 4.66, 7.2], [-4.84, 2.79, 8.79], [-4.84, 4.66, 10.38], [-4.84, 2.8, 11.97], [-4.84, 4.66, 13.57], [-4.84, 2.8, 15.15], [-4.83, 4.68, 16.81], [-4.82, 2.75, 18.26], [-6.46, 7.46, 7.2], [-6.46, 5.59, 8.79], [-6.46, 7.46, 10.38], [-6.46, 5.59, 11.97], [-6.46, 7.45, 13.57], [-6.45, 5.59, 15.15], [-6.42, 7.45, 16.8], [-6.54, 5.61, 18.28], [-9.69, -3.73, 7.2], [-0.0, 11.18, 8.79], [-9.69, -3.73, 10.38], [0.0, 0.0, 11.97], [-9.68, -3.73, 13.57], [-0.0, 11.18, 15.14], [-0.01, 1.89, 16.76], [-9.64, -5.52, 18.23], [-1.61, 4.66, 7.2], [-1.62, 2.79, 8.79], [-1.61, 4.66, 10.38], [-1.61, 2.8, 11.97], [-1.62, 4.67, 13.57], [-1.62, 2.8, 15.12], [-1.63, 4.66, 16.81], [-1.61, 2.79, 18.22], [-3.23, 7.46, 7.2], [-3.23, 5.59, 8.79], [-3.23, 7.46, 10.38], [-3.23, 5.59, 11.97], [-3.22, 7.46, 13.57], [-3.23, 5.6, 15.16], [-3.24, 7.47, 16.83], [-3.17, 5.65, 18.33], [-9.69, 1.86, 7.2], [-0.0, 5.59, 8.79], [-9.69, 1.86, 10.38], [-0.0, 5.59, 11.97], [-0.0, 7.45, 13.57], [-0.01, 5.6, 15.16], [-9.66, 1.87, 16.82], [-0.09, 5.63, 18.3], [-1.61, 10.25, 7.2], [-1.62, 8.39, 8.79], [-1.61, 10.25, 10.38], [-1.61, 8.39, 11.97], [-1.62, 10.25, 13.57], [-1.61, 8.38, 15.16], [-1.61, 10.23, 16.79], [-1.59, 8.31, 18.3], [-9.13, -2.74, 31.2], [-9.07, 0.86, 31.15], [-2.66, 8.41, 30.7], [-7.18, -2.39, 29.31], [-0.51, 4.68, 29.24], [-0.28, 8.02, 29.18], [-1.57, 10.26, 27.82], [-8.1, -0.82, 27.35], [-1.55, 6.49, 27.29], [-2.75, 8.3, 23.97], [-9.14, -2.89, 24.42], [-9.09, 1.09, 23.9], [-0.6, 8.95, 22.45], [-0.6, 0.76, 22.52], [-0.01, 4.46, 22.46], [-1.6, 6.54, 20.56], [-1.55, -0.86, 20.28], [-8.05, -1.01, 20.28], [-2.67, 0.99, 31.2], [-2.61, 4.59, 31.15], [-5.89, 6.55, 30.7], [-0.72, 1.34, 29.31], [-3.74, 2.81, 29.24], [-3.51, 6.15, 29.18], [-4.8, 8.4, 27.82], [-1.64, 2.91, 27.35], [-4.78, 4.62, 27.29], [-5.99, 6.62, 24.4], [-2.55, 0.86, 24.53], [-2.54, 4.56, 23.91], [-4.19, 6.23, 22.42], [-3.44, -0.6, 22.39], [-3.66, 2.31, 22.56], [-4.92, 4.61, 20.31], [-4.78, -2.69, 20.96], [-1.58, 2.84, 20.86], [-5.9, -0.87, 31.2], [-5.84, 2.73, 31.15], [-9.12, 4.69, 30.7], [-3.95, -0.53, 29.31], [-6.97, 0.95, 29.24], [-6.74, 4.29, 29.18], [-8.03, 6.53, 27.82], [-4.87, 1.05, 27.35], [-8.01, 2.76, 27.29], [-8.99, 4.74, 24.36], [-5.72, -1.04, 24.18], [-5.97, 2.77, 23.9], [-6.93, 5.05, 22.36], [-7.22, -2.79, 22.46], [-6.83, 0.5, 22.29], [-8.0, 2.78, 20.95], [-8.16, -4.6, 20.43], [-4.78, 0.95, 20.4]], "relaxed_positions_A": [[-8.07, -0.93, 7.2], [-8.07, -2.8, 8.79], [-8.07, -0.93, 10.38], [-8.07, -2.8, 11.97], [-8.08, -0.93, 13.58], [-8.07, -2.8, 15.15], [-8.07, -0.92, 16.81], [-8.05, -2.92, 18.25], [-4.84, -0.93, 7.2], [-4.84, 8.39, 8.79], [-4.84, -0.93, 10.38], [-4.84, -2.8, 11.97], [-4.85, -0.93, 13.56], [-4.84, 8.38, 15.13], [-4.86, -0.96, 16.78], [-4.85, -2.78, 18.24], [-6.46, 1.86, 7.2], [-6.46, -0.0, 8.79], [-6.46, 1.86, 10.38], [-6.46, 0.0, 11.97], [-6.45, 1.87, 13.56], [-6.46, 0.01, 15.15], [-6.48, 1.89, 16.79], [-6.36, 0.07, 18.25], [-8.07, 4.66, 7.2], [-8.07, 2.79, 8.79], [-8.07, 4.66, 10.38], [-8.07, 2.8, 11.97], [-8.07, 4.67, 13.56], [-8.08, 2.79, 15.13], [-8.08, 4.62, 16.78], [-8.06, 2.8, 18.25], [-3.23, 1.86, 7.2], [-3.23, -0.0, 8.79], [-3.23, 1.86, 10.38], [-3.23, 0.0, 11.97], [-3.24, 1.86, 13.56], [-3.24, -0.0, 15.15], [-3.2, 1.87, 16.79], [-3.33, 0.03, 18.24], [-4.84, 4.66, 7.2], [-4.84, 2.79, 8.79], [-4.84, 4.66, 10.38], [-4.84, 2.8, 11.97], [-4.84, 4.66, 13.58], [-4.84, 2.79, 15.16], [-4.84, 4.67, 16.83], [-4.84, 2.69, 18.26], [-6.46, 7.46, 7.2], [-6.46, 5.59, 8.79], [-6.46, 7.46, 10.38], [-6.46, 5.59, 11.97], [-6.46, 7.45, 13.56], [-6.46, 5.59, 15.16], [-6.42, 7.46, 16.8], [-6.59, 5.63, 18.27], [-9.69, -3.73, 7.2], [-0.0, 11.18, 8.79], [-9.69, -3.73, 10.38], [0.0, 0.0, 11.97], [-9.69, -3.73, 13.56], [0.01, 11.19, 15.14], [-0.02, 1.9, 16.76], [-9.58, -5.5, 18.23], [-1.61, 4.66, 7.2], [-1.62, 2.79, 8.79], [-1.61, 4.66, 10.38], [-1.61, 2.8, 11.97], [-1.62, 4.67, 13.57], [-1.62, 2.8, 15.13], [-1.63, 4.63, 16.81], [-1.6, 2.78, 18.23], [-3.23, 7.46, 7.2], [-3.23, 5.59, 8.79], [-3.23, 7.46, 10.38], [-3.23, 5.59, 11.97], [-3.23, 7.46, 13.56], [-3.23, 5.6, 15.16], [-3.25, 7.48, 16.81], [-3.12, 5.68, 18.3], [-9.69, 1.86, 7.2], [-0.0, 5.59, 8.79], [-9.69, 1.86, 10.38], [0.0, 5.59, 11.97], [-0.01, 7.45, 13.56], [-0.01, 5.6, 15.16], [-9.65, 1.87, 16.8], [-0.12, 5.65, 18.28], [-1.61, 10.25, 7.2], [-1.62, 8.39, 8.79], [-1.61, 10.25, 10.38], [-1.61, 8.39, 11.97], [-1.62, 10.25, 13.58], [-1.61, 8.38, 15.16], [-1.6, 10.24, 16.81], [-1.59, 8.25, 18.28], [-9.06, -2.85, 31.23], [-9.0, 0.75, 31.18], [-2.59, 8.3, 30.73], [-7.11, -2.51, 29.33], [-0.44, 4.56, 29.27], [-0.21, 7.9, 29.21], [-1.5, 10.15, 27.84], [-8.03, -0.93, 27.38], [-1.48, 6.37, 27.32], [-2.74, 8.26, 24.07], [-9.14, -2.88, 24.38], [-9.09, 1.08, 23.95], [-0.6, 8.92, 22.48], [-0.66, 0.63, 22.49], [0.03, 4.48, 22.47], [-1.59, 6.55, 20.54], [-1.55, -0.92, 20.26], [-8.05, -0.97, 20.26], [-2.6, 0.88, 31.23], [-2.54, 4.48, 31.18], [-5.82, 6.44, 30.73], [-0.65, 1.22, 29.33], [-3.67, 2.7, 29.27], [-3.44, 6.04, 29.21], [-4.73, 8.28, 27.84], [-1.57, 2.8, 27.38], [-4.71, 4.51, 27.32], [-6.03, 6.62, 24.48], [-2.54, 0.85, 24.58], [-2.56, 4.56, 23.83], [-4.26, 6.31, 22.53], [-3.32, -0.66, 22.42], [-3.69, 2.24, 22.62], [-4.91, 4.69, 20.3], [-4.76, -2.71, 20.94], [-1.6, 2.83, 20.91], [-5.83, -0.99, 31.23], [-5.77, 2.61, 31.18], [-9.05, 4.57, 30.73], [-3.88, -0.64, 29.33], [-6.9, 0.83, 29.27], [-6.67, 4.17, 29.21], [-7.96, 6.42, 27.84], [-4.8, 0.93, 27.38], [-7.94, 2.65, 27.32], [-9.05, 4.73, 24.43], [-5.71, -1.04, 24.23], [-5.98, 2.77, 23.91], [-6.99, 5.06, 22.45], [-7.17, -2.72, 22.46], [-6.86, 0.43, 22.33], [-8.0, 2.78, 20.98], [-8.14, -4.6, 20.49], [-4.77, 0.96, 20.45]], "largest_force_eV_per_A": 0.051}, "run_times": ["structure search with the learned potential PET-MAD and D3 (150 atoms): 256 s on 16 vCPUs (AMD EPYC).", "r²SCAN+rVV10 relaxation of a slab in our DFT code, 3 runs (54 to 150 atoms): 92 to 578 s each on 16 vCPUs (AMD EPYC, Intel Xeon).", "r²SCAN+rVV10 single point of a slab in our DFT code (150 atoms): 224 s on 60 vCPUs (Intel Xeon).", "r²SCAN+rVV10 single point of a slab in our DFT code, 2 runs (54 to 96 atoms): 99 to 140 s each on 16 vCPUs (AMD EPYC)."]}